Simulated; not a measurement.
{"formula": "Y3HfP4", "space_group": "Cmmm", "property": "relaxed structure and formation energy", "method": {"name": "r²SCAN", "program": "dft", "known_error": "On compounds other than oxides and halides in our tests, it missed measured formation enthalpies by 0.06 eV per atom and volumes by 1.6% on average. Its competing phases and elements may have used any of our builds. Put on one zero, their energies agreed within 0.13 meV per atom in nine of ten, but about one magnetic run in fifty ended in another state."}, "notes": ["A learned potential took the relaxation's first steps, and DFT finished it. No distortion of lower symmetry was looked for, except any that an order of spins or orbitals brings, so the crystal may be unstable against one.", "The values with spin–orbit coupling rest on a further run, with no atom moved. All the others leave it out.", "The hull is built from a list of measured and predicted phases of these elements, in the same method. Most of those were relaxed by a learned potential and then loosely by DFT, which in a few left the potential's cell as it was.", "In our tests the cohesive energies of 22 transition metals missed by 0.4 eV per atom on average, and a compound carries its elements' errors in proportion.", "The states at the Fermi level are averaged over about 0.1 eV.", "A label such as Y1 counts that element's sites, in the structure's order.", "The formation energy is relative to hcp Y (ferromagnetic in r²SCAN, unlike the real metal; the moments lower that metal by about 40 meV per Y atom), hcp Hf and black P (measured enthalpies usually start from red P or else from white P, which lies higher).", "Our list of phases has no other structure of this formula, so none was compared."], "values": {"formation_energy_eV_per_atom": -1.752, "energy_above_hull_meV_per_atom": 12, "cohesive_energy_eV_per_atom": 5.78, "band_gap_eV": 0.0, "states_at_fermi_level_per_eV_per_atom": 0.19, "unenhanced_sommerfeld_coefficient_mJ_per_K2_per_mol_of_atoms": 0.46, "density_g_per_cm3": 5.53, "volume_Å3_per_atom": 21.37, "magnetic_order": "none", "formation_energy_with_spin_orbit_eV_per_atom": -1.75, "band_gap_with_spin_orbit_eV": 0.0, "states_at_fermi_level_with_spin_orbit_per_eV_per_atom": 0.2, "dimensions_of_bonding": 3, "is_polar": false, "nearest_neighbours_Å": {"Hf–P": 2.69, "Y–P": 2.77}, "neighbours": {"Y1": "6 P at 2.86 Å [YP₆ octahedron, angles 87 to 93°]", "Y2": "6 P (2 at 2.77 and 4 at 2.78 Å) [YP₆ octahedron, angles 87 to 93°]", "Hf": "6 P (2 at 2.69 and 4 at 2.70 Å) [HfP₆ octahedron]", "P1": "2 Hf at 2.70 Å and 4 Y (2 at 2.77 and 2 at 2.86 Å)", "P2": "1 Hf at 2.69 Å and 5 Y (4 at 2.78 and 1 at 2.86 Å)"}, "shortest_distances_of_other_pairs_Å": {"Y–Y": 3.92, "Hf–Hf": 3.92, "Y–Hf": 3.92}, "lowest_mixture_of_other_formulas": [{"formula": "YP", "space_group": "Fm-3m", "share_of_atoms": 0.75, "formation_energy_eV_per_atom": -1.872, "structure_is_from": "the Materials Project"}, {"formula": "HfP", "space_group": "P6_3/mmc", "share_of_atoms": 0.25, "formation_energy_eV_per_atom": -1.437, "structure_is_from": "the Materials Project"}], "energy_above_that_mixture_meV_per_atom": 12}, "structure": {"cell": {"a": 7.876, "b": 11.086, "c": 3.916}, "sites": [["Y", "2a", 0, 0, 0], ["Y", "4f", 0.25, 0.25, 0.5], ["Hf", "2b", 0.5, 0, 0], ["P", "4h", 0.264, 0, 0.5], ["P", "4i", 0, 0.2577, 0]], "relaxed_in": "r²SCAN", "before_relaxation": {"source": "a calculated one from the Alexandria database", "space_group": "Cmmm", "cell": {"a": 7.87, "b": 11.083, "c": 3.918}, "sites": [["Y", "2a", 0, 0, 0], ["Y", "4f", 0.25, 0.25, 0.5], ["Hf", "2b", 0.5, 0, 0], ["P", "4h", 0.264, 0, 0.5], ["P", "4i", 0, 0.2577, 0]]}}, "notes_on_the_results": {"notes": ["Through its 6 P, Y1 shares edges with 10 Y and 2 Hf, and corners with 6 Hf. Through its 6 P, Y2 shares edges with 8 Y and 4 Hf, and corners with 6 Y (Y–P–Y 175 to 176°). Through its 6 P, Hf shares edges with 10 Y and 2 Hf, and corners with 6 Y.", "No lower state came from starting with parallel or opposed spins."]}, "run_times": {"relaxation_and_ground_state": ["The learned potential PET-MAD, first guess at the structure, which DFT may not use (8 atoms): 9 s on 4 vCPUs (Intel Xeon).", "r²SCAN single point, 9 runs (8 atoms): from 10 s (54 k-points, spin-polarised) to 20 s (540 k-points) on 4 vCPUs (AMD EPYC), summing to 2.0 min.", "r²SCAN single point, 4 runs (16 atoms, spin-polarised, light settings): from 10 s (5×5×5 k-mesh) to 18 s (160 k-points) on 16 vCPUs (AMD EPYC), summing to 52 s.", "r²SCAN relaxation (8 atoms, 240 k-points, 4 steps): 6 s on 16 vCPUs (AMD EPYC).", "r²SCAN single point with band energies (8 atoms, 250 k-points, bands at 198 k-points): 8 s on 16 vCPUs (AMD EPYC).", "r²SCAN single point with density of states (8 atoms, 128 k-points, 1,024-point k-mesh for the density of states): 10 s on 16 vCPUs (AMD EPYC).", "r²SCAN+SOC single point with density of states (8 atoms, 128 k-points, 1,024-point k-mesh for the density of states): 21 s on 16 vCPUs (AMD EPYC).", "Together these used 34 vCPU-minutes."]}}